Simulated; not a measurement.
{"formula": "Sr3Ca2LaTe6", "space_group": "C2/m", "property": "relaxed structure and formation energy", "method": {"name": "r²SCAN+rVV10", "program": "our DFT code"}, "notes": ["A learned potential took the relaxation's first steps, and DFT finished it. No distortion of lower symmetry was looked for, except any that an order of spins or orbitals brings, so the crystal may be unstable against one.", "The values with spin–orbit coupling rest on a further run, with no atom moved. All the others leave it out.", "The hull is built from a list of measured and predicted phases of these elements, in the same method. Most of those were relaxed by a learned potential and then loosely by DFT, which in a few left the potential's cell as it was.", "The states at the Fermi level are averaged over about 0.1 eV.", "A label such as Sr1 counts that element's sites, in the structure's order.", "Our list of phases has no other structure of this formula, so none was compared."], "structure": {"cell": {"a": 20.112, "b": 4.593, "c": 9.24, "beta": 103.44}, "sites": [["Sr", "2a", 0, 0, 0], ["Sr", "4i", 0.3337, 0, 0.6691], ["Ca", "4i", 0.3321, 0, 0.164], ["La", "2c", 0, 0, 0.5], ["Te", "4i", 0.1654, 0, 0.591], ["Te", "4i", 0.1692, 0, 0.0759], ["Te", "4i", 0.4967, 0, 0.2512]], "relaxed_in": "r²SCAN+rVV10", "before_relaxation": {"source": "a calculated one from the Alexandria database", "space_group": "C2/m", "cell": {"a": 20.255, "b": 4.63, "c": 9.304, "beta": 103.45}, "sites": [["Sr", "2a", 0, 0, 0], ["Sr", "4i", 0.3334, 0, 0.6692], ["Ca", "4i", 0.3322, 0, 0.1643], ["La", "2c", 0, 0, 0.5], ["Te", "4i", 0.1649, 0, 0.5906], ["Te", "4i", 0.1693, 0, 0.0755], ["Te", "4i", 0.4968, 0, 0.2526]]}}, "values": {"formation_energy_eV_per_atom": -1.942, "energy_above_hull_meV_per_atom": 28, "cohesive_energy_eV_per_atom": 4.4, "band_gap_eV": 0.0, "states_at_fermi_level_per_eV_per_atom": 0.23, "unenhanced_sommerfeld_coefficient_mJ_per_K2_per_mol_of_atoms": 0.55, "density_g_per_cm3": 4.99, "volume_Å3_per_atom": 34.59, "magnetic_order": "none", "formation_energy_with_spin_orbit_eV_per_atom": -1.933, "band_gap_with_spin_orbit_eV": 0.0, "states_at_fermi_level_with_spin_orbit_per_eV_per_atom": 0.23, "dimensions_of_bonding": 3, "is_polar": false, "nearest_neighbours_Å": {"Ca–Te": 3.19, "La–Te": 3.24, "Sr–Te": 3.28}, "neighbours": {"Sr1 and Sr2": "6 Te at 3.28 to 3.33 Å [SrTe₆ octahedron]", "Ca": "6 Te (3 at 3.19 and 3 at 3.22 Å) [CaTe₆ octahedron]", "La": "6 Te at 3.24 Å [LaTe₆ octahedron]", "Te1": "2 Ca at 3.22 Å, 1 La at 3.24 Å and 3 Sr (1 at 3.29 and 2 at 3.33 Å)", "Te2": "3 Ca at 3.19 Å and 3 Sr (2 at 3.30 and 1 at 3.31 Å)", "Te3": "1 Ca at 3.22 Å, 2 La at 3.24 Å and 3 Sr (2 at 3.28 and 1 at 3.32 Å)"}, "lowest_mixture_of_other_formulas": [{"formula": "SrTe", "space_group": "Fm-3m", "share_of_atoms": 0.5, "formation_energy_eV_per_atom": -2.04, "structure_is_from": "the Materials Project"}, {"formula": "CaTe", "space_group": "Fm-3m", "share_of_atoms": 0.333, "formation_energy_eV_per_atom": -1.927, "structure_is_from": "the Materials Project"}, {"formula": "LaTe", "space_group": "Fm-3m", "share_of_atoms": 0.167, "formation_energy_eV_per_atom": -1.842, "structure_is_from": "the Materials Project"}], "energy_above_that_mixture_meV_per_atom": 28}, "repeats": [{"of": "relaxation and ground state", "report": ["VASP relaxed Sr₃Ca₂LaTe₆ again in r²SCAN+rVV10, from our DFT code's structure but with its own starting spins, with VASP's own PAW files and energies of the elements. Our DFT code's values are in brackets.", "It has space group C2/m, with a = 20.137 Å (20.112 Å), b = 4.599 Å (4.593 Å), c = 9.247 Å (9.240 Å), β = 103.55° (103.44°), and no atom shifted by more than 0.002 Å within the cell.", "Formation energy: −1.940 eV per atom (−1.942).", "Volume: 34.69 Å³ per atom (34.59).", "Gap: 0.00 eV (0.00)."], "run_times": {"this_calculation": ["The learned potential PET-OMat, finite-difference Hessian to precondition DFT's relaxation (12 atoms): 9 s on 4 vCPUs (AMD EPYC)."]}}], "notes_on_the_results": {"notes": ["Through its 6 Te, Sr1 shares edges with 6 Sr, 4 Ca and 2 La, and corners with 2 Ca and 4 La. Through its 6 Te, Sr2 shares edges with 6 Sr, 4 Ca and 2 La, and corners with 5 Ca and 1 La. Through its 6 Te, Ca shares edges with 6 Sr, 4 Ca and 2 La, and corners with 6 Sr. Through its 6 Te, La shares edges with 6 Sr, 4 Ca and 2 La, and corners with 6 Sr.", "The formation energy is relative to fcc Sr (ferromagnetic in r²SCAN+rVV10, unlike the real metal; the moments lower that metal by about 8 meV per Sr atom), fcc Ca, double hcp La and trigonal Te.", "No lower state came from starting with parallel spins. The first, coarse run had moments, which died in the relaxation.", "Its Fermi level lies about 0.7 eV above a gap of about 1.5 eV, with 1 electron between them for every 12 atoms."], "on_the_method": {"known_error": "On compounds with a large volume per atom in our tests, it missed measured formation enthalpies by 0.06 eV per atom and volumes by 1.7% on average. Its competing phases and elements may have used any of our builds. Put on one zero, their energies agreed within 0.13 meV per atom in nine of ten, but about one magnetic run in fifty ended in another state."}}, "run_times": {"relaxation_and_ground_state": ["The learned potential PET-MAD, first guess at the structure, which DFT may not use (12 atoms): 13 s on 4 vCPUs (AMD EPYC).", "Our DFT code, r²SCAN+rVV10 single point (12 atoms, 24 k-points, spin-polarised): 19 s on 4 vCPUs (AMD EPYC).", "Our DFT code, r²SCAN+rVV10 single point, 4 runs (12 atoms): from 8 s (96 k-points, light settings) to 18 s (240 k-points) on 16 vCPUs (AMD EPYC), summing to 49 s.", "Our DFT code, r²SCAN+rVV10 relaxation, 2 runs (12 atoms, 96 k-points, spin-polarised, 5 steps): 33 to 36 s each on 16 vCPUs (AMD EPYC).", "Our DFT code, r²SCAN+rVV10 single point with band energies (12 atoms, 135 k-points, bands at 178 k-points): 23 s on 16 vCPUs (AMD EPYC).", "Our DFT code, r²SCAN+rVV10 single point with density of states (12 atoms, 80 k-points, 640-point k-mesh for the density of states): 29 s on 16 vCPUs (AMD EPYC).", "Our DFT code, r²SCAN+rVV10+SOC single point with density of states (12 atoms, 80 k-points, 640-point k-mesh for the density of states): 2.0 min on 16 vCPUs (AMD EPYC).", "Together these used 79 vCPU-minutes."]}}